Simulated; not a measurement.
{"formula": "Zn2Sn2As3N", "space_group": "C2", "property": "point defect", "of": {"defect": "Tb on Zn's site"}, "method": {"name": "HSE06 supercell at one k-point, with the atoms held where r²SCAN left them after a search in PBEsol, and corrected for its size, with the 4f electrons of Tb held in the core, as many as Tb³⁺ has", "program": "VASP 6.6.1, with our DFT code for the band gap and the permittivities, and pydefect 0.10.1 for the correction", "known_error": "This sort of defect wasn't checked systematically, but donors' levels deeper than 0.1 eV were 0.3 eV from measured ones on average, and anion vacancies' 0.5 eV; any level at which the 4f shell of Tb gains or loses an electron is missing, and so is any charge that needs one; those tests had no host whose gap r²SCAN closes."}, "notes": ["Charges from +1 to −1 were calculated, in a supercell of 48 atoms whose images lie 10.5 Å apart. There, at one mean-value k-point, away from Γ, VASP relaxed eleven defect structures with PBEsol, and then, with r²SCAN, the best at each charge that the defect held. A relaxation stops, often at its first step in the second functional, once it is predicted to gain under 4 meV more in the first or 8 meV in the second, and that gain is counted. One that runs out of steps may have up to 50 meV left. The size correction (after Kumagai and Oba) uses a static permittivity of 16 to 21 by axis, from our DFT code's perturbation theory with r²SCAN. That functional gives this crystal next to no gap, so the permittivity is a rough one, from a coarse k-mesh that avoids the points of high symmetry.", "The 4f electrons of Tb are held in the core, so any band edge, level or trapping that they would bring is left out.", "A shallow level's depth isn't the hybrid's own, since the model takes its mass and permittivity from the study in r²SCAN.", "The values leave out spin–orbit coupling."], "caution": "Some of these results are doubtful; see the notes after them.", "structure": {"cell": {"a": 12.356, "b": 5.621, "c": 5.576, "beta": 116.45}, "sites": [["Zn", "4c", 0.1066, 0, 0.8103], ["Sn", "4c", 0.1169, 0.4271, 0.3949], ["As", "2a", 0, 0.7284, 0], ["As", "4c", 0.2488, 0.7098, 0.7829], ["N", "2b", 0, 0.2142, 0.5]], "relaxed_in": "r²SCAN", "starting_structure": "a calculated one from the Open Quantum Materials Database"}, "values": {"host_band_gap_eV": 0.28, "stable_charges": [1, 0], "transition_levels": [{"charges": "+1/0", "above_valence_band_eV": 0.28, "below_conduction_band_eV": 0.0, "kind": "shallow donor"}]}, "ground_state": {"method": "r²SCAN", "program": "our DFT code", "energy_above_hull_meV_per_atom": 92, "magnetic_order": "none"}, "notes_on_the_results": {"notes": ["VASP then ran HSE06 on two of the defect's structures and on the perfect cell, with the atoms held. Those are the states that were stable in r²SCAN or might become so, and the hybrid hasn't tested any other charge. The valence-band top is the perfect cell's highest level, moved by r²SCAN's step from its k-point to the true top, and the gap of 0.3 eV is HSE06's by our DFT code.", "As the Fermi level rises through the gap, the defect's charge goes from +1 to 0. (+1/0) is shallow: no deeper state of its electron was found, and a hydrogen-like model with a calculated band mass of 0.072 free-electron masses binds it by under 0.01 eV. No negative state was found to be stable in the gap.", "Counting from the valence-band top, the study from r²SCAN's energies, in the same gap, has (+1/0) shallow, under 0.01 eV from the conduction-band bottom by a hydrogen-like model.", "At a charge of +1, it has 1 N at 2.22 Å and 3 As at 2.74 to 2.81 Å, where Zn had 1 N at 2.04 Å and 3 As at 2.45 to 2.53 Å, and lies 0.4 Å off the site.", "In HSE06 some of the charge is in a band at a charge of 0, so that state is left out.", "These further numbers aren't settled. A state at a charge of 0 isn't counted, since some of the charge is in a band. If it is counted, then by HSE06's own states, at +1 and 0, (+1/0) lies 0.84 eV inside the conduction band. The energy of so spread an electron depends on the cell. At its one k-point, the perfect crystal's lowest empty level lies 1.12 eV above the conduction-band bottom, and the electron gains up to 0.13 eV by exchange with itself.", "With so narrow a gap in r²SCAN the bands are far from parabolic, so the band mass is rough, and so is a shallow level's depth. Only the nearest neighbours are listed, so longer bonds may be left out.", "In r²SCAN the crystal's bands meet or nearly do, so its step to the valence-band top is rough.", "The remaining notes are on the crystal's structure and ground state.", "The ground state's bands, in r²SCAN, touch or overlap only slightly, and that functional can close a real gap."]}, "run_times": {"this_property": ["Our DFT code, r²SCAN single point (8 atoms, 48 k-points): 9 s on 4 vCPUs (Intel Xeon Platinum 8488C).", "Our DFT code, HSE06 single point with band energies, 3 runs (8 atoms, 5×5×5 k-mesh): from 2.7 min (bands at 2 k-points) to 3.3 min (bands at 5 k-points) on 16 vCPUs (AMD EPYC), summing to 9.0 min.", "Our DFT code, r²SCAN single point with band energies (8 atoms, 135 k-points, bands at 4 k-points): 19 s on 4 vCPUs (Intel Xeon Platinum 8488C).", "Our DFT code, r²SCAN DFPT permittivity and Born charges with their ground state (8 atoms, 48 k-points): 7.2 min on 4 vCPUs (AMD EPYC).", "Our DFT code, r²SCAN DFPT Γ-point phonons with their ground state (8 atoms, 48 k-points): 38 min on 4 vCPUs (Intel Xeon 6975P-C).", "pydefect, finite-size charge corrections, 11 runs: 1 to 3 s each on 4 vCPUs (AMD EPYC), summing to 19 s.", "Its runs, timed or not, include those on the perfect crystal, and the semilocal search for the defect's structures."]}}